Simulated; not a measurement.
{"formula": "SrZn5Ga7", "space_group": "Imm2", "property": "optical response and colour of a metal", "method": {"name": "r²SCAN", "program": "dft", "known_error": "In our tests on 21 metals, its reflectance near 633 nm missed the measured one by 4 percentage points in the median, but by 19 to 28 in copper, TiN and AuAl₂, and in an earlier test by 38 in VN."}, "notes": ["The spectrum is that of independent particles, without local fields or spin–orbit coupling. The free electrons' damping isn't calculated, but taken as 0.1 eV. The transitions between bands are smeared by 0.1 eV, and their lifetimes, which would smooth peaks and dips, are left out.", "A reflectance is a flat surface's at normal incidence, and the colour is that of its mirror reflection in daylight. They and ε are means over polarisations. The film is free-standing and has that mean ε, and the sunlight is AM1.5G. The sphere is far smaller than the wavelength, and a value for a range is a mean over photon energy. The dip is the lowest clear local minimum from 390 to 750 nm, and its place is only rough.", "The lowest plasmon is taken as the first energy at which ε₁ rises through zero with an ε₂ under 2, or under 5 if that zero is sharp. The strongest peak of energy loss can lie far higher. Over 8 eV ε₁ often grazes zero, so the plasmon can be many eV wide, and another zero could have counted. Its energy hasn't been tested against measurement."], "structure": {"cell": {"a": 5.557, "b": 9.057, "c": 9.08}, "sites": [["Sr", "2a", 0, 0, 0], ["Zn", "2b", 0, 0.5, 0.2775], ["Zn", "8e", 0.2508, 0.2468, 0.7489], ["Ga", "2a", 0, 0, 0.3542], ["Ga", "2a", 0, 0, 0.6459], ["Ga", "2b", 0, 0.5, 0.7189], ["Ga", "4d", 0, 0.2873, 0.4978], ["Ga", "4d", 0, 0.3539, 0.9992]], "relaxed_in": "r²SCAN", "starting_structure": "a calculated one from the Alexandria database"}, "values": {"unscreened_plasma_energy_of_free_electrons_eV": 6.5, "least_unscreened_plasma_energy_over_polarisations_eV": 6.24, "polarisation_of_plasmon_and_onset": "none, as they are those of the mean ε", "lowest_plasmon_eV": 12.96, "interband_onset_eV": null, "reflectance_percent": {"450 nm": 81, "550 nm": 79, "633 nm": 81, "650 nm": 81}, "permittivity_at_633_nm": {"ε1": -31, "ε2": 27}, "dip_in_reflectance": {"wavelength_nm": 500, "reflectance_percent": 79}, "interband_ε2": {"0.5 eV": 219, "0.75 eV": 132, "1 eV": 101, "1.25 eV": 61, "1.5 eV": 43, "2 eV": 27, "3 eV": 12, "5 eV": 2.2}, "plasmonic_quality_−ε1/ε2_at_633_nm": 1.1, "colour_CIELAB": {"L*": 91, "a*": 1, "b*": -1, "C*": 1}, "sunlight_absorbed_by_an_opaque_piece_percent": 17, "daylight_through_a_10_nm_film_percent": 11, "width_of_hyperbolic_range_eV": 0.0, "absorption_of_a_small_sphere_in_water_um2_per_um3": {"400 to 700 nm": 6.0, "700 to 1350 nm": 1.5}, "mean_interband_ε2_from_800_to_2500_nm": 102}, "ground_state": {"method": "r²SCAN", "program": "dft", "energy_above_hull_meV_per_atom": 119, "magnetic_order": "none"}, "notes_on_the_results": {"notes": ["The free electrons' plasma energy is 6.50 eV (6.7 along a, 6.2 along b and 6.5 along c). With the transitions between bands, the lowest plasmon lies at 12.96 eV, where the mean ε₁ rises through zero and ε₂, with the free electrons' part, is 0.35.", "The mean ε₂ of the transitions between bands is already over 1 at 0.3 eV, the lowest energy that is looked at, so no onset is given. A clear window, in which it stays under 1 just above the plasmon, is looked for only where the plasmon lies under 5 eV.", "The absorption of a small sphere of it in water has no strong, clear peak between 0.5 and 5 eV, but rises to 59 μm² per μm³ by 5 eV. The sphere's plasmon needs ε₁ near −3.5 and a small ε₂."]}, "run_times": {"this_property": ["r²SCAN single point with independent-particle optics (13 atoms, 256 k-points, 128-point k-mesh for the optics, 157 bands, k·p interpolation between the k-points): 3.5 min on 4 vCPUs (Intel Xeon)."]}}